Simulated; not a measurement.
{"formula": "LuCo3B2", "space_group": "P6/mmm", "property": "sound speeds, the Debye temperature, and rough estimates of the thermal conductivity", "method": {"name": "Christoffel's equation for sound, starting from the crystal as relaxed in LDA", "program": "dft", "run_in": "LDA", "by_quantity": ["Debye temperature, longitudinal speed of sound, transverse speed of sound: LDA, from the elastic constants"], "in_general": "The elastic constants, from strained cells in the ground state's own method, give the speeds and the Debye temperature. Cahill's model gives the conductivity of a glass, and Slack's formula a rough one for the crystal, with no scattering calculated and the anharmonicity guessed from Poisson's ratio. In our test on 51 measured crystals, with r²SCAN's elastic constants, Slack's was typically off by a factor of 2.6, either way. The ground state's own program gives the stresses. Our own scripts fit the elastic constants to them, and apply the published formulas."}, "values": {"longitudinal_sound_speed_of_a_polycrystal_in_km/s": 6.59, "shear_sound_speed_of_a_polycrystal_in_km/s": 3.77, "Debye_mean_of_the_sound_speeds_in_km/s": 4.18, "highest_sound_speed_in_any_direction_in_km/s": 6.74, "lowest_sound_speed_in_any_direction_in_km/s": 3.34, "acoustic_impedance_of_a_polycrystal_in_MRayl": 68.2, "Debye_temperature_from_the_elastic_constants_in_K": 579, "least_lattice_thermal_conductivity_at_300_K_by_Cahill's_model_in_W/(m_K)": 1.36, "lattice_thermal_conductivity_at_300_K_by_Slack's_formula_in_W/(m_K)": null}, "structure": {"cell": {"a": 4.846, "c": 2.947}, "sites": [["Lu", "1a", 0, 0, 0], ["Co", "3g", 0.5, 0, 0.5], ["B", "2c", "1/3", "2/3", 0]], "relaxed_in": "LDA", "starting_structure": "a measured one from the Crystallography Open Database"}, "notes_on_the_results": {"notes": ["Sound, from the elastic constants by the DFT code's LDA: in a polycrystal 6.59 km/s lengthwise and 3.77 in shear, from a bulk modulus of 254 GPa, a shear modulus of 147 GPa and a density of 10.35 g/cm³. Its acoustic impedance is 68.2 MRayl.", "The three waves' speeds in km/s are 6.64, 4.02 and 3.92 along a; 6.07, 3.92 and 3.92 along c. Over all directions they range from 3.34 to 6.74.", "Debye temperature: 579 K, from a mean speed of 4.18 km/s, which is over the single crystal's directions and weights the slowest waves most.", "Cahill's model gives 1.36 W/(m K) at 300 K for the conductivity that its lattice would have as a glass, which is roughly the least that it could have.", "In LDA it is a metal, whose electrons carry and scatter heat, so Slack's estimate is left out."]}, "run_times": {"this_calculation": ["LDA relaxation in a fixed cell for the elastic constants, 4 runs (6 atoms, 4,508 k-points): from 3 s (1 step) to 48 s (3 steps) on 16 vCPUs (AMD EPYC), summing to 83 s."]}}